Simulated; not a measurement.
{"formula": "BaSe3", "space_group": "P-42_1m", "property": "point defect", "of": {"defect": "Se vacancy", "site": ["Se", "4e", 0.1917, 0.6917, 0.4848]}, "method": {"name": "HSE06 supercell at one k-point, with the atoms held where r²SCAN+rVV10 left them after a search in PBEsol, and corrected for its size", "program": "VASP 6.6.1, with our DFT code for the band gap and the permittivities, and pydefect 0.10.1 for the correction", "known_error": "Seven anion vacancies' levels were 0.5 eV from measured ones on average."}, "notes": ["The remaining notes are on the crystal's structure and ground state.", "The gap in r²SCAN+rVV10 is typically 20 to 30% too narrow, by our tests."], "caution": "Some of these results are doubtful; see the notes after them.", "values": {"host_band_gap_eV": 1.91, "stable_charges": [1, 0], "further_charges_may_be_stable": true, "transition_levels": [{"charges": "+1/0", "above_valence_band_eV": 0.21, "below_conduction_band_eV": 1.7}]}, "structure": {"cell": {"a": 7.297, "c": 4.233}, "sites": [["Ba", "2a", 0, 0, 0], ["Se", "2c", 0, 0.5, 0.1713], ["Se", "4e", 0.1917, 0.6917, 0.4848]], "relaxed_in": "r²SCAN+rVV10", "starting_structure": "a measured one from the Crystallography Open Database"}, "ground_state": {"method": "r²SCAN+rVV10", "program": "our DFT code", "energy_above_hull_meV_per_atom": 0, "magnetic_order": "none"}, "notes_on_the_results": {"notes": ["Charges from +2 to −2 were calculated, in a supercell of 48 atoms whose images lie 10.3 Å apart. There, at one mean-value k-point, away from Γ, VASP relaxed eight defect structures with PBEsol, and then, with r²SCAN+rVV10, the best at each charge that the defect held. A relaxation stops, often at its first step in the second functional, once it is predicted to gain under 4 meV more in the first or 8 meV in the second, and that gain is counted. One that runs out of steps may have up to 50 meV left. The size correction (after Kumagai and Oba) uses a static permittivity of 12.3 to 13.9 by axis. Of two sites it is on the one that is lowest at a charge of 0, by 0.12 eV in PBEsol. Its other charges were started only there, and on another site its levels may differ.", "VASP then ran HSE06 on three of the defect's structures and on the perfect cell, with the atoms held. Those are the states that were stable in r²SCAN or might become so, and the hybrid hasn't tested any other charge. The valence-band top is the perfect cell's highest level, moved by r²SCAN's step from its k-point to the true top, and the gap of 1.9 eV is HSE06's by our DFT code.", "As the Fermi level rises through the gap, the defect's charge seems to go from +1 to 0. (+1/0) lies 0.21 eV above the valence-band top and 1.70 eV below the conduction-band bottom. No negative state was found to be stable in the gap.", "Counting from the valence-band top, the study from r²SCAN+rVV10's energies, in the same gap, has (+1/0) at 0.29 eV. Not all of that study's levels are settled.", "At a charge of 0, its nearest Se (at first 2.38 Å away) moves about 0.15 Å inwards. At a charge of +1, with one unpaired electron and 70% of the atoms' spin on two Se, its nearest Se (at first 2.38 Å away) moves about 0.1 Å inwards.", "The study in r²SCAN has these doubts, which the hybrid hasn't tested. A separate search, for the crystal's doping limits, found this defect lower, with a formation energy at the valence-band top of 2.37 eV at a charge of −1 and 3.83 eV at −2, though perhaps on another site. So a stable charge or a level may be missing or wrong here.", "The remaining notes are on the crystal's structure and ground state.", "Learned potentials relaxed some other structures of this formula and put them higher, and DFT didn't calculate them, so one may still be lower."]}, "run_times": {"this_property": ["Our DFT code, r²SCAN single point, 2 runs (8 atoms): 6 s (48 k-points) and 14 s (160 k-points) on 4 vCPUs (Intel Xeon 6975P-C).", "Our DFT code, r²SCAN single point with band energies, 5 runs (8 atoms): from 6 s (48 k-points, bands at 6 k-points) to 34 s (48 k-points, bands at 47 k-points) on 4 vCPUs, summing to 68 s.", "Our DFT code, HSE06 single point with band energies (8 atoms, 64 k-points, bands at 1 k-point): 53 s on 16 vCPUs (AMD EPYC).", "Our DFT code, r²SCAN DFPT Γ-point phonons, permittivity and Born charges with their ground state (8 atoms, 90 k-points, further k-points of its own for the field's response): 52 s on 16 vCPUs (AMD EPYC).", "pydefect, finite-size charge corrections, 10 runs: 2 to 3 s each on 4 vCPUs (AMD EPYC), summing to 27 s.", "Its runs, timed or not, include those on the perfect crystal, and the semilocal search for the defect's structures."]}}